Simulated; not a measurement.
{"formula": "CrNi14Zn", "space_group": "P4/mmm", "property": "Bader charges", "method": {"name": "r²SCAN, with Bader's analysis of the density", "program": "our DFT code", "known_error": "In our tests on over 100 crystals, our DFT code's and VASP's mean charges of an element differed by 0.01 e in the median, and by about 0.3 e at most, in perchlorates, where our DFT code's match a calculation with all the electrons."}, "notes": ["Sites are numbered by element in the order of the structure's list, and are given only where an element's atoms differ by 0.05 e or more.", "A Bader charge is not an oxidation state: in a salt it's usually smaller, and in an alloy it also counts how the atoms share the space.", "Our own script averages the atoms' charges, and gives any maximum of the density on a bond between two like atoms of a non-metal or metalloid to those atoms.", "Electrons between the atoms, as in an electride, count as an atom's unless the density has a maximum there.", "The remaining notes are on the crystal's structure and ground state.", "r²SCAN puts the magnetic metals Cr, Fe and Co too low in energy beside many of their compounds, so one that has been made can seem unstable, most of all where that element is among its competing phases.", "r²SCAN can give a metal moments that are too large, or that the real one lacks, and can choose the wrong order."], "values": {"mean_charges_e": {"Cr": 0.83, "Ni": -0.08, "Zn": 0.33}, "charges_of_unlike_sites_e": {"Ni1": 0.07, "Ni2": -0.03, "Ni3": -0.01, "Ni4": -0.19, "Ni5": -0.1}, "mean_basin_volumes_Å3": {"Cr": 9.8, "Ni": 10.9, "Zn": 10.3}}, "structure": {"cell": {"a": 4.954, "c": 7.032}, "sites": [["Cr", "1a", 0, 0, 0], ["Ni", "1b", 0, 0, 0.5], ["Ni", "1d", 0.5, 0.5, 0.5], ["Ni", "2e", 0, 0.5, 0.5], ["Ni", "2f", 0, 0.5, 0], ["Ni", "8r", 0.2491, 0.2491, 0.2551], ["Zn", "1c", 0.5, 0.5, 0]], "relaxed_in": "r²SCAN", "starting_structure": "a calculated one from the Alexandria database"}, "ground_state": {"method": "r²SCAN", "program": "our DFT code", "energy_above_hull_meV_per_atom": 20, "magnetic_order": "ferrimagnetic"}, "run_times": {"this_property": ["Our DFT code, r²SCAN single point with Bader charges (16 atoms, 1,210 k-points, spin-polarised): 2.7 min on 16 vCPUs (Intel Xeon)."]}}